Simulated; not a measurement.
{"formula": "Ba2MgF6", "space_group": "I4/mmm", "property": "elastic stiffness", "method": {"name": "r²SCAN, from the stresses under strains of about 1% with the atoms relaxed, at 0 K", "program": "dft", "known_error": "In our tests of r²SCAN on semiconductors and insulators without moments, the bulk modulus was typically 6% from the measured one (167 crystals), and the shear modulus 4%, mostly too high (57)."}, "notes": ["The constants are the independent ones, in Voigt's notation, with x along a and y in the plane of a and b.", "The first three moduli are a polycrystal's, as Hill's means of Reuss's and Voigt's bounds, and they give the sound speeds and the Debye temperature. The hydrostatic bulk modulus is a single crystal's, in the limit of zero pressure. The minimum conductivity is Cahill's estimate of what vibrations alone would carry in the same solid fully disordered, at high temperature, and isn't the crystal's.", "An elastically stable crystal can still have unstable vibrations.", "The remaining notes are on the crystal's structure and ground state.", "The gap of a halide in r²SCAN is typically 25 to 35% too narrow, by our tests."], "structure": {"cell": {"a": 4.034, "c": 16.385}, "sites": [["Ba", "4e", 0, 0, 0.3495], ["Mg", "2a", 0, 0, 0], ["F", "4c", 0, 0.5, 0], ["F", "4d", 0, 0.5, 0.25], ["F", "4e", 0, 0, 0.1174]], "relaxed_in": "r²SCAN", "starting_structure": "a calculated one, made by putting other elements into a structure from the Materials Project or the Crystallography Open Database and relaxing it with the learned potential PET-OMat"}, "values": {"bulk_modulus_GPa": 67.5, "shear_modulus_GPa": 37.3, "young_modulus_GPa": 94.5, "poisson_ratio": 0.27, "elastically_stable": true, "elastic_constants_GPa": {"C11": 133, "C12": 35.9, "C13": 46.1, "C33": 90.9, "C44": 40.2, "C66": 33.5}, "density_g_per_cm3": 5.14, "hydrostatic_bulk_modulus_GPa": 66.8, "bulk_modulus_bounds_GPa": [66.8, 68.2], "shear_modulus_bounds_GPa": [36.5, 38.1], "universal_anisotropy_index": 0.24, "bulk_over_shear_modulus": 1.81, "young_moduli_along_x_y_z_GPa": [109, 109, 65.8], "linear_compressibilities_along_x_y_z_per_TPa": [4.02, 4.02, 6.92], "longitudinal_sound_speed_km_per_s": 4.77, "transverse_sound_speed_km_per_s": 2.69, "mean_sound_speed_km_per_s": 3.0, "debye_temperature_K": 363, "minimum_lattice_thermal_conductivity_W_per_m_K": 0.94}, "ground_state": {"method": "r²SCAN", "program": "dft", "energy_above_hull_meV_per_atom": 7, "magnetic_order": "none"}, "run_times": {"this_property": ["r²SCAN relaxation in a fixed cell for the elastic constants, 4 runs (9 atoms, 147 k-points): from 12 s (3 steps) to 18 s (4 steps) on 4 vCPUs, summing to 64 s."]}}